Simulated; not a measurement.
{"formula": "Cs2LiRuH6", "space_group": "P-3m1", "property": "refractive index and optical absorption", "method": {"name": "r²SCAN by independent particles, moved to HSE06's gap, without excitons, local fields, phonons or spin–orbit coupling", "program": "dft", "known_error": "We have no test on magnets, and in our tests on 54 other crystals with direct gaps over 1.2 eV, it missed the refractive index measured below the gap by 3% on average."}, "notes": ["The onsets share the error of HSE06's gap. In our one test on a magnet of a 4d or 5d metal HSE06's gap was about 2 eV wider than the measured one, and in 44 magnetic insulators of 3d metals it missed by 0.7 eV on average.", "The remaining notes are on the crystal's structure and ground state.", "r²SCAN can choose the wrong magnetic order, or give one to a crystal that really has none."], "caution": "Some of these results are doubtful; see the notes after them.", "values": {"refractive_index_at_long_wavelengths": 1.77, "electronic_permittivity": 3.12, "refractive_index_at_589_nm": 1.81, "refractive_index_at_589_nm_by_polarisation": {"across c": 1.8, "along c": 1.82}, "birefringence_at_long_wavelengths": 0.022, "birefringence_at_589_nm": 0.027, "abbe_number": null, "onset_of_direct_absorption_at_1_per_μm_eV": 2.6, "onset_above_band_gap_eV": 0.2, "onset_of_direct_absorption_at_10_per_μm_eV": 6.01, "direct_absorption_at_589_nm_per_μm": 0, "efficiency_of_an_ideal_solar_cell_0.5_μm_thick_by_direct_absorption_percent": 3.4}, "structure": {"cell": {"a": 6.294, "c": 5.017}, "sites": [["Cs", "2d", "1/3", "2/3", 0.2378], ["Li", "1a", 0, 0, 0], ["Ru", "1b", 0, 0, 0.5], ["H", "6i", 0.1264, 0.8736, 0.7071]], "relaxed_in": "r²SCAN", "starting_structure": "a calculated one, made by putting other elements into a structure from the Materials Project or the Crystallography Open Database and relaxing it with the learned potential PET-OMat"}, "ground_state": {"method": "r²SCAN", "program": "dft", "energy_above_hull_meV_per_atom": 52, "magnetic_order": "ferromagnetic", "kind_of_order_is_decided_in_this_method": false}, "notes_on_the_results": {"notes": ["Every transition is moved up by 1.57 eV, which makes the least direct gap 2.50 eV, as in HSE06. The band gap in HSE06 is 2.40 eV, and without phonons nothing is absorbed between the two.", "The transition across r²SCAN's least direct gap, at M, is forbidden or nearly so: its Kane energy 2|p|²/m is under 0.01 eV. No transition at that point up to 3.0 eV higher has a mean Kane energy of 1 eV.", "Some polarisation reaches 1 per μm at 2.56 eV, but from 2.71 to 3.60 eV none does, and only at 3.88 eV do they all. By axis, it is first reached at 2.57 eV across c and 3.61 eV along c. In between, the strongest absorption falls back to 0.00 per μm, at 3.09 eV.", "Up to 9 eV, the mean ε₂, smoothed by 0.1 eV, has peaks of 0.43 at 3.8 eV, 5.6 at 6.4 eV, 4.1 at 7.3 eV and 2.9 at 8.1 eV.", "The mean index rises by 0.0588 from 656 to 486 nm, for an Abbe number of 13.8, which doesn't count, since the crystal absorbs at or near those wavelengths.", "Sunlight (AM1.5G) offers 7.5 mA/cm² above the band gap of 2.40 eV, of which a film 500 nm thick on a mirror, with no reflection at its front, absorbs 1.8 by direct transitions. With only the radiative loss of a perfect absorber with that gap, a film's efficiency would be 3.4%. That is as uncertain as the absorption near the edge.", "The shift exceeds the gap that it corrects, so the strength of the absorption near the edge is uncertain. Where that absorption is strong, the index is uncertain too, even at long wavelengths. In a magnet one shift for all transitions is crude, and those within an ion's own shell, which colour many such crystals, are missing. Its magnetic order, with its orbitals, has less symmetry than the given structure, and so adds to any difference between polarisations. Domains, or warmth, would average that part out.", "The order of its spins splits polarisations that the given structure makes alike, so the spread of the onsets is unsure, and the birefringence may owe something to that order.", "A weaker band lies below the main absorption, and the onset at 1 per μm may be either's.", "The remaining notes are on the crystal's structure and ground state.", "The magnetic order is undecided, since the lowest states are too close to rank with confidence.", "The gap depends on the order: in r²SCAN and on the same k-points, another state, with opposed spins and no net moment, has a gap that is 0.15 eV wider.", "A distortion to a lower symmetry strains the crystal by up to 0.8% and shifts atoms by up to 0.04 Å, which is averaged out in the structure that is given.", "Without a U, the gap in r²SCAN of a compound with moments on an open d shell can be several times too narrow.", "The ground state leaves out spin–orbit coupling, which is strong on Ru, and can change or remove the moments, and with them the order and any gap."]}, "run_times": {"this_property": ["HSE06 single point with band energies (10 atoms, 50 k-points, bands at 4 k-points, spin-polarised): 26 s on 16 vCPUs (Intel Xeon).", "r²SCAN single point with independent-particle optics (10 atoms, 240 k-points, 120-point k-mesh for the optics, 63 bands, k·p interpolation between the k-points, spin-polarised): 25 s on 16 vCPUs (Intel Xeon).", "r²SCAN single point with independent-particle optics (10 atoms, 240 k-points, 1 k-point for the optics, 20 empty bands, spin-polarised): 26 s on 16 vCPUs (Intel Xeon).", "Together these used 21 vCPU-minutes."]}}